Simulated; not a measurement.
{"formula": "V3RhIr2", "space_group": "P4/mmm", "property": "magnetic ground state among collinear orders", "method": {"name": "r²SCAN", "program": "dft", "known_error": "On metals of V to Ni other than oxides and halides in our tests, it told rightly whether a magnet has a net moment or is an antiferromagnet in 82 of 96, made strong magnets' net moments 14% too large on average, and gave moments to 13 of 22 that have no magnetic order. Its competing phases and elements may have used any of our builds. Put on one zero, their energies agreed within 0.13 meV per atom in nine of ten, but about one magnetic run in fifty ended in another state."}, "notes": ["The moments are spins alone, and a site's is that within a sphere whose radius is about 0.4 of its atom's shortest bond.", "A label such as V1 counts that element's sites, in the structure's order.", "The values with spin–orbit coupling rest on a further run, with no atom moved and the spins started along c. All the others leave it out.", "Moments that are too large can reverse the polarisation's sign, as they do in iron.", "In our tests r²SCAN made most magnetic metals' net moments too large, a few by over half. A weak moment can be several times too large, and even a large one may not be real."], "caution": "Some of these results are doubtful; see the notes after them.", "structure": {"cell": {"a": 2.752, "c": 10.831}, "sites": [["V", "1a", 0, 0, 0], ["V", "2g", 0, 0, 0.3331], ["Rh", "1d", 0.5, 0.5, 0.5], ["Ir", "2h", 0.5, 0.5, 0.1693]], "relaxed_in": "r²SCAN", "starting_structure": "a calculated one from the Alexandria database"}, "values": {"magnetic_order": "ferromagnetic", "kind_of_order_is_decided_in_this_method": false, "net_moment_μB_per_formula_unit": 1.84, "magnetisation_T": 0.26, "site_moments_μB": {"V1": 0.07, "V2": 0.83, "Rh": -0.05}, "spin_polarisation_at_fermi_level_percent": -1, "with_spin_orbit": {"sizes_of_spin_moments_μB": {"V": {"from": 0.03, "to": 0.74}}, "net_spin_moment_μB_per_formula_unit": 1.61}, "without_it_on_the_same_k_points": {"sizes_of_spin_moments_μB": {"V": {"from": 0.04, "to": 0.73}}, "net_spin_moment_μB_per_formula_unit": 1.57}, "list_of_orders": [{"order": "parallel spins", "energy_meV_per_magnetic_atom": 0}, {"order": "spins opposed in none of the V1–V1 pairs at 2.75 Å, half of the V1–V2 pairs at 3.61 Å, all of the V2–V2 pairs at 3.62 Å and all at 7.22 Å", "energy_meV_per_magnetic_atom": 0.3}, {"order": "spins opposed in all of the V2–V2 pairs at 3.62 Å and none at 7.22 Å", "energy_meV_per_magnetic_atom": 1.5}]}, "ground_state": {"method": "r²SCAN", "program": "dft", "energy_above_hull_meV_per_atom": 49}, "notes_on_the_results": {"notes": ["By their coarse meshes of k-points, the list's energies can be several meV off.", "The polarisation is averaged over about 0.1 eV, and is negative since it favours the minority spin.", "The magnetic order is undecided, since the lowest states are too close to rank with confidence. One of them has opposed spins and no net moment, and the values are for another. DFT often gives a metal weak moments that the real one lacks, so this one's may not be real.", "This is the lowest state found from 14 collinear starts. The list's distances and energies, per magnetic atom, are from rougher runs with fewer k-points, on the structure relaxed from parallel spins. The list leaves out further states, from +2.2 up. The atoms that count as magnetic here are 2/3 of the V."]}}